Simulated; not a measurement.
{"formula": "InAlP2", "space_group": "P-4m2", "property": "point defect", "of": {"defect": "Cr on In's site"}, "method": {"name": "r²SCAN supercell at one k-point, searched from several starting structures in PBEsol, corrected for its size, and set against HSE06's band edges, with the energies of the states that are stable or nearly so from a larger supercell of 96 atoms", "program": "VASP 6.6.1, with our DFT code for the band edges and the permittivity, and pydefect 0.10.1 for the correction", "known_error": "Twenty-nine levels of Ti to Cu, nearly all in tetrahedral semiconductors, were 0.2 eV from measured ones on average, but both in gaps of over 3.5 eV were 0.8 too high; formation energies were 0.5 eV off for Schottky and Frenkel pairs, nearly all in halides, and a like calculation of neutral oxygen vacancies was 0.8 eV off; those tests had no larger supercell."}, "notes": ["Only the nearest neighbours are listed, so longer bonds may be left out.", "The remaining notes are on the crystal's structure and ground state.", "The gap in r²SCAN is typically 20 to 30% too narrow, by our tests."], "caution": "Some of these results are doubtful; see the notes after them.", "structure": {"cell": {"a": 4.017, "c": 5.693}, "sites": [["In", "1a", 0, 0, 0], ["Al", "1c", 0.5, 0.5, 0.5], ["P", "2g", 0, 0.5, 0.2725]], "relaxed_in": "r²SCAN", "starting_structure": "a calculated one, made by putting other elements into a structure from the Materials Project or the Crystallography Open Database and relaxing it with the learned potential PET-OMat"}, "values": {"host_band_gap_eV": 2.27, "stable_charges": [1, 0, -1, -2], "transition_levels": [{"charges": "+1/0", "above_valence_band_eV": 0.51, "below_conduction_band_eV": 1.76}, {"charges": "0/-1", "above_valence_band_eV": 1.27, "below_conduction_band_eV": 1.0}, {"charges": "-1/-2", "above_valence_band_eV": 2.11, "below_conduction_band_eV": 0.16}], "formation_energy_with_fermi_level_at_valence_band_top_eV": {"+1": 0.98, "0": 1.49, "-1": 2.76, "-2": 4.87}, "formation_energy_with_fermi_level_in_mid_gap_eV": 1.49, "growth_for_these_energies": {"favours_the_defect": "most", "chemical_potentials_from_elements_at_0_K_eV": {"Cr": -1.0, "In": -0.61}, "in_equilibrium_with": ["the phases into which the crystal would decompose, in its place", "solid AlP from the Materials Project", "solid CrP from the Materials Project"]}, "unpaired_electrons": {"+1": 2, "0": 3, "-1": 4, "-2": 5}, "capture_of_a_carrier": {"charge_before": -1, "captures": "hole", "zero_phonon_line_eV": 1.27, "relaxation_energy_eV": 0.15, "mean_phonon_energy_meV": 37, "huang_rhys_factor": 4.0, "classical_barrier_to_nonradiative_capture_eV": 2.17, "emission_peak_if_radiative_eV": 1.12, "emission_width_at_300_K_eV": 0.22}}, "ground_state": {"method": "r²SCAN", "program": "our DFT code", "energy_above_hull_meV_per_atom": 14, "magnetic_order": "none"}, "notes_on_the_results": {"notes": ["Charges from +3 to −3 were calculated, in a supercell of 48 atoms whose images lie 10.6 Å apart. There, at one mean-value k-point, away from Γ, VASP relaxed 36 defect structures with PBEsol, and then, with r²SCAN, the best at each charge that the defect held. A relaxation stops, often at its first step in the second functional, once it is predicted to gain under 4 meV more in the first or 8 meV in the second, and that gain is counted. One that runs out of steps may have up to 50 meV left. The size correction (after Kumagai and Oba) uses a static permittivity of 10.9.", "Aligned by the mean electrostatic potential, HSE06's valence-band top lies 0.28 eV below r²SCAN's, and its conduction-band bottom 0.08 eV above r²SCAN's, whose gap is 1.92 eV with the supercell's settings. Unless it is said below, a deep level stays put while those edges move, so its depth changes by that edge's shift.", "With r²SCAN, VASP also relaxed the states that are stable or nearly so in a larger supercell, of 96 atoms whose images lie 13.9 Å apart, and corrected them likewise. That changed their energies by +0.02 eV at +1, +0.09 eV at 0, +0.03 eV at −1 and −0.05 eV at −2. The results include those changes, while the structures, the relaxation that follows a capture and any other state's energy are the first cell's. Counting from the valence-band top, the first cell alone gave (+1/0) at 0.44 eV; (0/−1) at 1.33 eV; (−1/−2) at 2.20 eV.", "At a charge of +1, with two unpaired electrons and 82% of the atoms' spin on one Cr, it has 4 P at 2.34 Å, where In had 4 P at 2.54 Å. At a charge of 0, with three unpaired electrons and 87% of the atoms' spin on one Cr, it has 4 P at 2.39 Å, where In had 4 P at 2.54 Å. At a charge of −1, with four unpaired electrons and 91% of the atoms' spin on one Cr, it has 4 P at 2.40 to 2.45 Å, where In had 4 P at 2.54 Å. At a charge of −2, with five unpaired electrons and 90% of the atoms' spin on one Cr, it has 4 P at 2.44 Å, where In had 4 P at 2.54 Å.", "These energies put the crystal 14 meV per atom above its competing phases of other formulas, which is within the functional's error, so it is taken as level with them, which narrows the chemical potentials' range or fixes them.", "At a charge of −1 the defect can capture a hole from the valence-band top, which frees 1.27 eV. The atoms then move, by 1.6 amu^½ Å in mass-weighted distance, and give 0.15 eV to phonons, so the emission peaks at 1.12 eV. Of that relaxation, 0.05 eV is the correction for the cell's size, mostly for the ions' polarisation beyond it. The motion and its forces are only those within the cell. By the forces that set off that motion, the phonons' mean energy is 37 meV, and so the Huang–Rhys factor is 4.0. That makes the band 0.17 eV wide at half its height in the cold, and 0.22 eV at 300 K. The two states' parabolas cross 2.2 eV up, which is the classical barrier to capture without light. Any error in HSE06's gap passes into these energies. Stiff modes rule the phonons' mean energy, so the Huang–Rhys factor is a lower bound. This isn't the light of a transition within Cr's own d or f shells, which wasn't calculated. In our tests in GaN, this method's emission peaks were 0.15 to 0.9 eV too low.", "Where Cr has a partly filled d or f shell, its levels are less sure, since r²SCAN misplaces such a shell. That near the conduction-band bottom, and at so high a charge, (−1/−2) may not lie in the gap at all, given the error of the correction for the cell's size.", "With the Fermi level at the valence-band top, the formation energy is 2.77 eV at a charge of +3 and 9.02 eV at −3. By these runs those charges are never stable, and in a larger cell the defect may not keep them.", "The remaining notes are on the crystal's structure and ground state.", "Another structure of this formula, one from Alexandria in space group I-42d, lies 14 meV per atom below the crystal."]}, "run_times": {"this_property": ["Our DFT code, r²SCAN single point (4 atoms, 96 k-points): 8 s on 4 vCPUs (Intel Xeon Platinum 8259CL).", "Our DFT code, HSE06 single point with band energies (4 atoms, 108 k-points, bands at 2 k-points): 9 s on 16 vCPUs (AMD EPYC).", "Our DFT code, r²SCAN single point with band energies (4 atoms, 245 k-points, bands at 4 k-points): 7 s on 4 vCPUs (AMD EPYC 7R43).", "Our DFT code, r²SCAN DFPT Γ-point phonons, permittivity and Born charges with their ground state (4 atoms, 150 k-points, 700-point k-mesh for the density and further k-points of its own for the field's response): 51 s on 4 vCPUs (Intel Xeon).", "pydefect, finite-size charge corrections, 42 runs: 2 to 3 s each on 4 vCPUs, summing to 87 s.", "Its runs, timed or not, include those on the perfect crystal, and any on an element, but not those behind its hull of competing phases."]}}